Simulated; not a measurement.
{"formula": "C8H15NO6", "space_group": "P2_1", "property": "Bader charges", "method": {"name": "r²SCAN+rVV10, with Bader's analysis of the density", "program": "our DFT code", "known_error": "In our tests on over 100 crystals, our DFT code's and VASP's mean charges of an element differed by 0.01 e in the median, and by about 0.3 e at most, in perchlorates, where our DFT code's match a calculation with all the electrons."}, "notes": ["Sites are numbered by element in the order of the structure's list, and are given only where an element's atoms differ by 0.05 e or more.", "A Bader charge is not an oxidation state: in a salt it's usually smaller, and in an alloy it also counts how the atoms share the space.", "Our own script averages the atoms' charges, and gives any maximum of the density on a bond between two like atoms of a non-metal or metalloid to those atoms.", "The remaining notes are on the crystal's structure and ground state.", "In a crystal of molecules, the gap in r²SCAN+rVV10 was typically 35 to 45% narrower than by G₀W₀ in our tests."], "structure": {"cell": {"a": 4.479, "b": 15.596, "c": 6.83, "beta": 100.82}, "sites": [["C", "2a", -0.0181, 0, 0.0261], ["C", "2a", 0.0129, 0.1318, 0.3226], ["C", "2a", 0.0704, 0.2755, 0.4724], ["C", "2a", 0.0827, 0.9735, 0.2433], ["C", "2a", 0.1335, 0.6413, 0.8979], ["C", "2a", 0.1446, 0.4278, 0.1122], ["C", "2a", 0.2144, 0.0524, 0.3625], ["C", "2a", 0.4986, 0.7206, 0.1124], ["H", "2a", 0.0176, 0.8745, 0.907], ["H", "2a", 0.0262, 0.4834, 0.3479], ["H", "2a", 0.0361, 0.1646, 0.0168], ["H", "2a", 0.1187, 0.4504, 0.7021], ["H", "2a", 0.1692, 0.6263, 0.5914], ["H", "2a", 0.1771, 0.0284, 0.9723], ["H", "2a", 0.2342, 0.3277, 0.5122], ["H", "2a", 0.2674, 0.8656, 0.3543], ["H", "2a", 0.32, 0.7419, 0.1902], ["H", "2a", 0.3593, 0.4055, 0.0758], ["H", "2a", 0.3435, 0.2733, 0.8934], ["H", "2a", 0.4033, 0.2144, 0.371], ["H", "2a", 0.4305, 0.0652, 0.3145], ["H", "2a", 0.4659, 0.0071, 0.6119], ["H", "2a", 0.3837, 0.1658, 0.8083], ["O", "2a", 0.1942, 0.7806, 0.4984], ["O", "2a", 0.2083, 0.4556, 0.3147], ["O", "2a", 0.2521, 0.5626, 0.9803], ["O", "2a", 0.2677, 0.0368, 0.5713], ["O", "2a", 0.3097, 0.9095, 0.2598], ["O", "2a", 0.3716, 0.6989, 0.9103], ["N", "2a", 0.1848, 0.2085, 0.391]], "relaxed_in": "r²SCAN+rVV10", "starting_structure": "a measured one from the Crystallography Open Database"}, "values": {"mean_charges_e": {"C": 0.68, "H": 0.2, "O": -1.19, "N": -1.31}, "charges_of_unlike_sites_e": {"C1": 0.48, "C2": 0.38, "C3": 1.51, "C4": 0.55, "C5": 1.08, "C6": 0.51, "C7": 0.53, "C8": 0.43, "H1": 0.04, "H2": 0.63, "H3": 0.04, "H4": 0.05, "H5": 0.06, "H6": 0.04, "H7": 0.11, "H8": 0.63, "H9": 0.06, "H10": 0.05, "H11": 0.03, "H12": 0.49, "H13": 0.03, "H14": 0.65, "H15": 0.06, "O1": -1.26, "O2": -1.19, "O3": -1.12, "O4": -1.2, "O5": -1.2, "O6": -1.15}, "mean_basin_volumes_Å3": {"C": 6.4, "H": 5.0, "O": 15.2, "N": 13.2}}, "ground_state": {"method": "r²SCAN+rVV10", "program": "our DFT code", "energy_above_hull_meV_per_atom": 206, "magnetic_order": "none"}, "run_times": {"this_property": ["Our DFT code, r²SCAN+rVV10 single point with Bader charges (60 atoms, 100 k-points): 48 s on 16 vCPUs (Intel Xeon)."]}}